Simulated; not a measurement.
{"formula": "Al2Se3", "space_group": "Cc", "property": "point defect", "of": {"defect": "interstitial Al"}, "method": {"name": "DD-RSH-CAM supercell at one k-point, with the atoms held where r²SCAN left them after a search in PBEsol, and corrected for its size", "program": "VASP 6.6.1, with our DFT code for the band gap and the permittivities, and pydefect 0.10.1 for the correction"}, "notes": ["Charges from +3 to −3 were calculated, in a supercell of 50 atoms whose images lie 10.2 Å apart. There, at one mean-value k-point, away from Γ, VASP relaxed 20 defect structures with PBEsol, and then, with r²SCAN, the best at each charge that the defect held. A relaxation stops, often at its first step in the second functional, once it is predicted to gain under 4 meV more in the first or 8 meV in the second, and that gain is counted. One that runs out of steps may have up to 50 meV left. The size correction (after Kumagai and Oba) uses a static permittivity of 7.2 to 10.3 by axis.", "Only its likeliest places were calculated, so a lower one may have been missed. Only the nearest neighbours are listed, so longer bonds may be left out.", "The remaining notes are on the crystal's structure and ground state.", "The gap in r²SCAN is typically 20 to 30% too narrow, by our tests."], "values": {"host_band_gap_eV": 3.49, "stable_charges": [3, 1, -1, -3], "further_charges_may_be_stable": true, "transition_levels": [{"charges": "+3/+1", "above_valence_band_eV": 1.61, "below_conduction_band_eV": 1.88}, {"charges": "+1/-1", "above_valence_band_eV": 2.8, "below_conduction_band_eV": 0.69}, {"charges": "-1/-3", "above_valence_band_eV": 3.05, "below_conduction_band_eV": 0.44}]}, "structure": {"cell": {"a": 11.824, "b": 6.78, "c": 7.392, "beta": 121.09}, "sites": [["Al", "4a", 0, 0.0657, 0], ["Al", "4a", 0.1589, 0.4035, 0.4879], ["Se", "4a", 0.0292, 0.4139, 0.1035], ["Se", "4a", 0.2021, 0.0889, 0.6288], ["Se", "4a", 0.3628, 0.4112, 0.1152]], "relaxed_in": "r²SCAN", "starting_structure": "a measured one from the Crystallography Open Database"}, "ground_state": {"method": "r²SCAN", "program": "our DFT code", "energy_above_hull_meV_per_atom": 0, "magnetic_order": "none"}, "notes_on_the_results": {"notes": ["VASP then ran DD-RSH-CAM on seven of the defect's structures and on the perfect cell, with the atoms held. Those are the states that were stable in r²SCAN or might become so, and the hybrid hasn't tested any other charge. The valence-band top is the perfect cell's highest level, moved by r²SCAN's step from its k-point to the true top, and the gap of 3.5 eV is DD-RSH-CAM's by our DFT code. DD-RSH-CAM's share of exact exchange falls from 100% at short range to 19% at long range, which is the inverse of the crystal's electronic permittivity, and is half way between at 0.4 Å.", "As the Fermi level rises through the gap, the defect's charge goes from +3 to +1, then −1, then −3. (+3/+1) lies 1.61 eV above the valence-band top and 1.88 eV below the conduction-band bottom. It takes more than one electron at once (negative U), and there the charge +2 lies 0.46 eV higher. (+1/−1) lies 2.80 eV above the valence-band top and 0.69 eV below the conduction-band bottom. It takes more than one electron at once, but there the charge 0 lies 0.07 eV higher, so near that a negative U isn't shown. (−1/−3) lies 3.05 eV above the valence-band top and 0.44 eV below the conduction-band bottom. It takes more than one electron at once (negative U), and there the charge −2 lies 0.45 eV higher.", "Counting from the valence-band top, the study from r²SCAN's energies, in HSE06's gap of 2.9 eV, has (+3/+1) at 1.28 eV; (+1/−1) at 2.36 eV; (−1/−3) at 2.80 eV. That puts (+3/+1) 1.61 eV, (+1/−1) 0.54 eV and (−1/−3) 0.09 eV below HSE06's conduction-band bottom.", "At a charge of +3, it has 4 Se at 2.39 to 2.50 Å, and one Al atom has moved 1.1 Å away from it. At a charge of +1, it has 3 Se at 2.42 to 2.46 Å and 1 Al at 2.53 Å, and one Al atom has moved 0.7 Å off its site. At a charge of −1, it has 3 Se at 2.40 to 2.92 Å and 3 Al at 2.55 to 2.63 Å. At a charge of −3, it has 1 Se at 2.35 Å and 3 Al at 2.40 to 2.59 Å, and one Al atom has moved 1.7 Å towards it."], "on_the_method": {"known_error": "This sort of defect wasn't checked systematically, but donors' levels deeper than 0.1 eV were 0.4 eV from measured ones on average, and anion vacancies' 0.2 eV."}}, "run_times": {"this_property": ["Our DFT code, r²SCAN DFPT permittivity and Born charges with their ground state (10 atoms, 60 k-points, further k-points of its own for the field's response): 26 s on 16 vCPUs (AMD EPYC).", "Our DFT code, RPA@r²SCAN dielectric matrix at one q-point with its ground state (10 atoms, 4 k-points, 1,058 empty bands, 150 eV screening cutoff): 30 s on 16 vCPUs (AMD EPYC).", "Our DFT code, DD-RSH-CAM single point (10 atoms, 36 k-points): 71 s on 16 vCPUs (AMD EPYC).", "Our DFT code, DD-RSH-CAM's screened stand-in single point with band energies (10 atoms, 36 k-points, bands at 5 k-points): 2.0 min on 16 vCPUs (AMD EPYC).", "Our DFT code, r²SCAN single point (10 atoms, 36 k-points): 8 s on 4 vCPUs (AMD EPYC).", "Our DFT code, HSE06 single point with band energies (10 atoms, 36 k-points, bands at 5 k-points): 94 s on 16 vCPUs (AMD EPYC).", "Our DFT code, r²SCAN single point with band energies (10 atoms, 75 k-points, bands at 4 k-points): 13 s on 4 vCPUs (AMD EPYC).", "Our DFT code, r²SCAN DFPT Γ-point phonons, permittivity and Born charges with their ground state (10 atoms, 60 k-points, further k-points of its own for the field's response): 46 s on 16 vCPUs (AMD EPYC).", "pydefect, finite-size charge corrections, 30 runs: 2 to 3 s each on 4 vCPUs (AMD EPYC), summing to 68 s.", "Its runs, timed or not, include those on the perfect crystal, and the semilocal search for the defect's structures."]}}